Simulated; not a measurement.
{"material": "amorphous SiO₂/largely crystalline HfO₂ with an oxide layer of Ac, at 3.6×10¹⁴ cations/cm²", "family": "thinner and thicker dipole layers between amorphous silica and largely crystalline hafnia", "design": {"dopant": "Ac", "codopant": null, "share": 50, "cations": 4}, "added_cations_1e14_per_cm2": {"Ac": 3.63}, "method": "Learned potentials made this structure. NEP89 quenched the two films, and PET-MAD relaxed them, and then, with every mass set to 25 u, melted the middle of the stack at 5000 K, held it at 3200 K for 4.5 ps, cooled it to 1400 K in 9 ps and then to 100 K, and relaxed it. r²SCAN at 500 eV (PAW, Γ point, dipole correction) then relaxed it for up to 12 steps, towards 0.12 eV/Å. Atoms tagged 0 stayed where the potentials put them, and those tagged 2 moved as one body. The undoped stacks' and crystalline oxides' values were calculated beforehand in the DFT code, with the same PAW files. A threshold shift is the vacuum step of a blank, which is the same stack with a layer of HfO₂, less this stack's. The blank's layer has as many cations as this one. What HSE06 adds to the blank is taken from a blank with eight. No cell was tested for whether bonds still join the silica to the hafnia.", "check_against_measurements": "At this dose the method failed its check. With La, Al and Y, mean shifts from the blank were 0.165 V off, where predicting no shift gives 0.166, though the three came out in the measured order. From the stack with no layer, which wasn't the check's zero, they were 0.05 V off. The measured values were interpolated or scaled from other doses, and the other elements and quantities are unchecked at this one. No measured shift was compared for Ac.", "limits": "There is no silicon channel, gate metal or fixed charge, and the layer was put at the interface by hand. The potentials have no explicit long-range electrostatics. PET-MAD's energies favour large dipoles more than r²SCAN's do, so it probably exaggerates differences between layers. The slab's free faces can set its gap. The melt's height is fixed by an assumed volume for each oxide, which the added thickness mostly repeats.", "note": "This is one small glass. Its step scatters from glass to glass by 0.6 to 1.2 V, depending on the layer, so only the mean of many is a prediction. A state's shares are as the DFT code divides it among the atoms, and another division would give other shares.", "zero_of_the_shifts": "The blank only adds HfO₂ to HfO₂, which should shift nothing, yet its vacuum step lies 0.21 ± 0.05 V from that of the stack with no layer, for an unknown cause. So the zero of these shifts is unsure by about that much, and those from the blank were mostly more negative than the measured ones.", "threshold_shift_of_all_cells_V": {"mean": -0.321, "standard_error": 0.074, "cells": 128, "mean_from_the_stack_with_no_layer": -0.108}, "r2SCAN": {"vacuum_step_hafnia_less_silica_eV": -1.037, "slab_gap_eV": 4.085, "highest_filled_state_shares": {"O": 0.94, "Si": 0.03, "Hf": 0.02, "Ac": 0.01}, "lowest_empty_state_shares": {"O": 0.45, "Si": 0.01, "Hf": 0.47, "Ac": 0.07}, "threshold_shift_V": -0.046, "largest_force_left_eV_per_angstrom": 0.119, "dopants": {"Ac": {"effective_coordination_number": 6.01, "oxygen_bond_angstrom": 2.57, "share_of_its_oxygens_on_Si": 0.43, "share_of_its_oxygens_on_Hf": 0.65}}, "Si_O_Si_bridges": 44, "oxygens_on_one_Si": 9, "O_O_bonds": 0}, "structure_from_the_learned_potentials": {"cell_angstrom": [10.5, 10.5, 28.0], "elements": "O O Si Si Si Si O Si O O O Si O O O O O O O O Si Si Si Si O O O O O O O Si O O O O O O Si O Si O O O Si Si Si Si O O Si Si Si O O O Si O O O O O O Si Si Si O O O O O O Hf O O O Hf O Hf O O Hf Hf O Hf O O O O Hf O Hf Hf O O O O O O O O O O O O O O O O Hf O O Hf Hf O Hf O O O O Hf Hf Hf O Hf Hf Hf Hf O O O O O O Hf O O O O Hf Hf O O Hf Ac O O O O O O Ac Ac Ac", "tags": "0100001111100111010100100100001000100110110110111110111110110001001100001121112222212221222111221122212121111112122221121212122112112221121121211111111111", "positions_angstrom": [[1.488, 1.186, 7.09], [3.76, 1.59, 9.822], [5.208, 3.607, 6.434], [2.001, 6.512, 8.654], [0.108, 1.765, 7.784], [2.524, 10.424, 6.864], [0.282, 3.719, 11.205], [8.885, 0.246, 12.352], [9.328, 9.414, 15.409], [5.299, 1.383, 11.928], [5.205, 4.526, 12.836], [10.142, 4.735, 8.084], [2.964, 9.984, 8.382], [9.802, 8.627, 10.311], [4.614, 9.742, 10.527], [10.18, 9.81, 12.566], [0.076, 7.246, 5.29], [8.588, 7.956, 12.654], [6.92, 10.474, 6.302], [6.12, 9.21, 12.594], [5.449, 0.636, 6.636], [6.545, 5.991, 6.575], [5.034, 5.784, 11.896], [3.738, 6.014, 6.298], [5.057, 3.62, 8.05], [8.324, 4.493, 11.962], [7.717, 6.801, 5.819], [5.443, 2.107, 5.957], [2.614, 6.814, 5.466], [1.752, 9.341, 5.932], [2.249, 6.9, 10.199], [5.653, 4.68, 9.113], [9.348, 0.839, 7.275], [1.266, 7.563, 7.658], [7.211, 7.937, 10.427], [9.539, 5.99, 7.263], [3.376, 6.123, 7.884], [3.745, 9.958, 13.113], [9.521, 4.874, 11.007], [9.103, 8.836, 6.405], [4.922, 10.241, 12.065], [0.124, 1.686, 9.405], [10.342, 3.314, 7.304], [9.298, 1.717, 11.8], [7.951, 10.233, 15.273], [9.23, 7.217, 6.219], [4.634, 2.508, 10.837], [7.086, 7.986, 12.033], [5.029, 5.685, 10.273], [9.187, 4.581, 9.413], [0.154, 2.084, 10.962], [4.172, 0.146, 9.261], [2.186, 6.731, 11.822], [10.103, 6.35, 11.316], [1.819, 5.402, 12.644], [1.196, 7.945, 12.361], [10.082, 7.986, 11.823], [7.96, 9.428, 8.499], [1.456, 1.536, 11.734], [7.964, 10.261, 11.099], [6.523, 4.466, 6.008], [3.907, 4.44, 5.871], [3.986, 0.092, 6.116], [8.282, 9.084, 9.996], [1.427, 7.761, 6.042], [8.323, 10.082, 7.073], [8.101, 0.534, 13.794], [5.903, 3.378, 10.236], [5.176, 6.732, 6.108], [1.083, 5.178, 8.694], [6.45, 5.825, 8.226], [5.37, 0.556, 8.255], [5.421, 10.385, 16.754], [9.6, 2.778, 17.789], [7.542, 4.374, 20.888], [0.958, 4.276, 16.569], [6.929, 7.485, 18.721], [8.592, 8.389, 18.339], [7.543, 8.155, 22.267], [0.548, 6.908, 20.685], [4.043, 4.38, 20.897], [5.793, 5.491, 21.171], [4.041, 8.158, 22.272], [9.854, 6.404, 16.468], [5.793, 0.247, 21.179], [0.543, 4.379, 20.897], [9.292, 1.609, 22.659], [5.579, 8.82, 18.263], [2.292, 1.614, 22.667], [4.043, 2.91, 22.291], [5.793, 1.611, 22.657], [9.867, 8.256, 16.934], [10.454, 2.845, 15.75], [0.964, 9.137, 17.684], [2.293, 9.306, 22.704], [2.293, 4.059, 22.71], [3.462, 3.454, 11.383], [0.46, 2.603, 13.889], [9.289, 4.054, 22.709], [0.546, 9.633, 20.887], [4.035, 1.661, 20.704], [9.31, 0.491, 19.035], [2.291, 6.864, 22.65], [7.089, 3.635, 17.881], [7.541, 1.656, 20.702], [4.224, 6.453, 16.661], [2.207, 5.597, 19.029], [3.715, 1.09, 16.846], [7.72, 0.696, 16.612], [4.299, 2.626, 15.575], [5.626, 4.143, 15.444], [4.031, 6.909, 20.686], [8.632, 4.909, 17.115], [0.545, 8.156, 22.272], [5.795, 9.302, 22.699], [2.293, 0.252, 21.184], [7.543, 9.629, 20.88], [3.947, 9.148, 16.155], [2.503, 0.186, 19.088], [4.041, 9.633, 20.887], [1.969, 3.441, 12.666], [0.543, 2.909, 22.291], [7.803, 1.807, 18.39], [9.294, 6.859, 22.639], [0.674, 0.722, 18.273], [9.293, 5.49, 21.171], [2.292, 5.496, 21.176], [5.426, 4.996, 17.299], [5.737, 5.827, 19.124], [5.796, 4.056, 22.71], [6.649, 9.248, 15.407], [5.764, 1.046, 18.597], [5.791, 6.862, 22.637], [0.544, 1.661, 20.704], [7.543, 2.907, 22.287], [4.109, 3.51, 17.535], [7.134, 6.291, 17.028], [9.292, 9.3, 22.697], [5.638, 1.302, 15.172], [3.714, 1.901, 18.67], [9.294, 0.246, 21.18], [3.79, 6.865, 12.29], [7.541, 6.903, 20.683], [0.826, 4.318, 18.549], [3.125, 7.933, 18.348], [6.277, 6.694, 12.54], [9.486, 5.204, 18.954], [8.688, 3.778, 15.408], [0.686, 1.029, 16.286], [1.778, 2.537, 18.609], [3.014, 2.458, 14.111], [4.844, 7.664, 14.683], [1.61, 0.206, 13.902], [7.127, 3.272, 13.511]]}, "structure_after_r2SCAN": {"cell_angstrom": [10.5, 10.5, 28.0], "elements": "O O Si Si Si Si O Si O O O Si O O O O O O O O Si Si Si Si O O O O O O O Si O O O O O O Si O Si O O O Si Si Si Si O O Si Si Si O O O Si O O O O O O Si Si Si O O O O O O Hf O O O Hf O Hf O O Hf Hf O Hf O O O O Hf O Hf Hf O O O O O O O O O O O O O O O O Hf O O Hf Hf O Hf O O O O Hf Hf Hf O Hf Hf Hf Hf O O O O O O Hf O O O O Hf Hf O O Hf Ac O O O O O O Ac Ac Ac", "tags": "0100001111100111010100100100001000100110110110111110111110110001001100001121112222212221222111221122212121111112122221121212122112112221121121211111111111", "positions_angstrom": [[1.488, 1.186, 7.09], [3.767, 1.597, 9.803], [5.208, 3.607, 6.434], [2.001, 6.512, 8.654], [0.108, 1.765, 7.784], [2.524, 10.424, 6.864], [0.294, 3.82, 11.136], [8.882, 0.381, 12.296], [9.353, 9.721, 15.366], [5.292, 1.415, 11.894], [5.107, 4.566, 12.792], [10.142, 4.735, 8.084], [2.964, 9.984, 8.382], [9.824, 8.729, 10.298], [4.61, 9.748, 10.528], [10.148, 9.921, 12.556], [0.076, 7.246, 5.29], [8.626, 7.975, 12.646], [6.92, 10.474, 6.302], [6.175, 9.268, 12.562], [5.449, 0.636, 6.636], [6.545, 5.991, 6.575], [5.013, 5.85, 11.877], [3.738, 6.014, 6.298], [5.057, 3.62, 8.05], [8.333, 4.672, 11.902], [7.717, 6.801, 5.819], [5.443, 2.107, 5.957], [2.614, 6.814, 5.466], [1.752, 9.341, 5.932], [2.255, 6.959, 10.172], [5.653, 4.68, 9.113], [9.348, 0.839, 7.275], [1.266, 7.563, 7.658], [7.253, 7.971, 10.432], [9.539, 5.99, 7.263], [3.376, 6.123, 7.884], [3.798, 9.999, 13.13], [9.546, 4.983, 10.956], [9.103, 8.836, 6.405], [4.946, 10.285, 12.045], [0.146, 1.717, 9.392], [10.342, 3.314, 7.304], [9.291, 1.834, 11.712], [7.982, 10.554, 15.227], [9.23, 7.217, 6.219], [4.635, 2.537, 10.809], [7.12, 8.0, 12.034], [5.04, 5.716, 10.254], [9.168, 4.627, 9.386], [0.171, 2.178, 10.931], [4.172, 0.146, 9.261], [2.186, 6.835, 11.795], [10.161, 6.453, 11.234], [1.809, 5.513, 12.615], [1.206, 8.05, 12.338], [10.107, 8.08, 11.802], [7.96, 9.428, 8.499], [1.461, 1.641, 11.722], [7.96, 10.351, 11.06], [6.523, 4.466, 6.008], [3.907, 4.44, 5.871], [3.986, 0.092, 6.116], [8.294, 9.146, 10.003], [1.427, 7.761, 6.042], [8.323, 10.082, 7.073], [8.089, 0.764, 13.712], [5.921, 3.399, 10.223], [5.176, 6.732, 6.108], [1.083, 5.178, 8.694], [6.45, 5.825, 8.226], [5.37, 0.556, 8.255], [5.408, 10.78, 16.652], [9.648, 3.222, 17.66], [7.578, 4.805, 20.776], [1.179, 4.573, 16.405], [6.962, 7.908, 18.606], [8.653, 8.779, 18.288], [7.579, 8.586, 22.155], [0.583, 7.339, 20.574], [4.078, 4.811, 20.786], [5.829, 5.922, 21.059], [4.076, 8.589, 22.161], [10.005, 6.729, 16.474], [5.829, 0.678, 21.068], [0.578, 4.81, 20.785], [9.328, 2.04, 22.548], [5.631, 9.26, 18.185], [2.327, 2.045, 22.555], [4.078, 3.341, 22.179], [5.828, 2.042, 22.546], [9.928, 8.597, 16.9], [10.509, 3.238, 15.65], [0.987, 9.546, 17.6], [2.328, 9.737, 22.592], [2.328, 4.49, 22.598], [3.447, 3.508, 11.27], [0.44, 2.793, 13.807], [9.325, 4.485, 22.597], [0.581, 10.064, 20.776], [4.071, 2.092, 20.592], [9.336, 0.925, 18.932], [2.327, 7.295, 22.539], [7.112, 4.034, 17.788], [7.577, 2.087, 20.59], [4.223, 6.853, 16.614], [2.244, 6.008, 18.928], [3.736, 1.524, 16.745], [7.796, 1.107, 16.49], [4.308, 3.051, 15.48], [5.639, 4.585, 15.366], [4.066, 7.34, 20.575], [8.628, 5.309, 17.03], [0.58, 8.587, 22.16], [5.83, 9.733, 22.587], [2.328, 0.683, 21.073], [7.578, 10.06, 20.769], [3.937, 9.56, 16.08], [2.547, 0.609, 18.983], [4.077, 10.064, 20.776], [1.986, 3.563, 12.585], [0.578, 3.34, 22.18], [7.824, 2.206, 18.271], [9.329, 7.29, 22.527], [0.712, 1.135, 18.193], [9.328, 5.921, 21.059], [2.328, 5.927, 21.064], [5.435, 5.41, 17.209], [5.772, 6.264, 19.023], [5.831, 4.487, 22.598], [6.65, 9.625, 15.374], [5.803, 1.461, 18.491], [5.826, 7.293, 22.526], [0.58, 2.092, 20.593], [7.578, 3.338, 22.176], [4.134, 3.932, 17.458], [7.162, 6.717, 16.912], [9.327, 9.73, 22.585], [5.671, 1.751, 15.105], [3.737, 2.324, 18.566], [9.33, 0.677, 21.068], [3.793, 6.962, 12.239], [7.576, 7.334, 20.572], [0.878, 4.75, 18.371], [3.178, 8.344, 18.285], [6.271, 6.736, 12.542], [9.512, 5.589, 18.859], [8.764, 4.22, 15.319], [0.712, 1.42, 16.227], [1.81, 2.967, 18.544], [3.002, 2.655, 14.074], [4.833, 7.991, 14.583], [1.621, 0.415, 13.976], [7.168, 3.485, 13.503]]}, "run_times": ["melt and quench of 2 cells with the learned potential PET-MAD, 64 runs (154 atoms): 1,925 to 4,629 s each on 4 vCPUs (AMD EPYC, Intel Xeon).", "r²SCAN relaxation, 128 runs (154 atoms): 229 to 1,231 s each on 16 vCPUs (AMD EPYC, Intel Xeon).", "HSE06 single point, 4 runs (154 atoms): 626 to 1,275 s each on 16 vCPUs (AMD EPYC)."]}